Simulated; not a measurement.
{"formula": "ErBi2O4Br", "space_group": "P4/mmm", "property": "lattice thermal conductivity", "of": {"temperature_K": 600}, "method": {"name": "the phonons' Boltzmann equation with three-phonon, four-phonon and isotope scattering, and wave-like tunnelling between branches, on forces from r²SCAN", "program": "Our DFT code, phono3py 4.13 and FourPhonon 1.3, with our own scripts for the force constants", "known_error": "In our test of r²SCAN near 300 K on 7 crystals with such strongly damped phonons, it was typically a factor of 1.4 from the measured value, and mostly too low."}, "notes": ["The conductivity is a mean over directions, for the perfect lattice as it is at 0 K, whether or not that survives to this temperature.", "The force constants were fitted to the forces in 90 randomly displaced supercells, with Born charges found by perturbation theory in our DFT code with r²SCAN.", "The strongest bonds set the cubic forces' share, which says little of a loosely held atom.", "The carriers' medians are weighted by the heat that each mode carries, and that of the free path needn't be the product of the other two. These medians follow whichever modes still carry the heat, so more scattering can raise them.", "The carriers' speed along a direction is only its part that way, and the figures that name no direction are of the mean.", "Branches are counted from the lowest at each wavevector.", "The phonons' mesh has 1,125 wavevectors, and a listed mode's share of the heat is that of all its equivalent wavevectors together. The modes nearest Γ also stand for the longer waves that the mesh misses, so their shares, and those of the lowest frequencies, depend on the mesh. The four-phonon rates are sampled at random, so the lifetime and share of a mode that is scattered mostly that way can be far off.", "Tunnelling between branches is in the conductivity, and is left out of the shares of the heat and of the medians.", "The grains' walls are taken to scatter every phonon. The values by axis within one grain have the bulk crystal's tunnelling.", "The 4f levels of Er, which scatter phonons and hold heat in a real crystal, are left out.", "Wavevectors q are in the reciprocal axes of the conventional cell.", "The vibrations are calculated without spin–orbit coupling, which can shift them with such heavy atoms.", "Our tests of these vibrations against measurement had no crystal with a partly filled 4f shell in the core.", "The remaining notes are on the crystal's structure and ground state.", "Er is calculated as trivalent, with its 4f electrons held in the core, so their moment and levels are left out. Its PAW file is pslibrary's, regenerated with an added f projector that was set by agreement with VASP.", "The gap in r²SCAN is typically 20 to 30% too narrow, by our tests.", "With spin–orbit coupling a gap in r²SCAN is usually too narrow, so it needn't be nearer the real one than the gap without.", "The ground state's values with spin–orbit coupling are our DFT code's without it, plus the changes that VASP finds in r²SCAN, since our DFT code can't add it with our PAW files that hold 4f electrons in the core."], "caution": "Some of these results are doubtful; see the notes after them.", "values": {"conductivity_W_per_m_K": 3.1, "conductivity_by_axis_W_per_m_K": {"a": 4.3, "b": 4.3, "c": 0.77}, "isotopically_pure_conductivity_W_per_m_K": 3.1, "conductivity_in_100_nm_grains_W_per_m_K": 2.6, "conductivity_by_axis_within_one_100_nm_grain_W_per_m_K": {"a": 3.6, "b": 3.6, "c": 0.6}, "frequency_below_which_heat_is_carried_in_100_nm_grains_cm-1": {"50%": 64, "90%": 333}, "percent_of_heat_by_the_lowest_three_branches_in_100_nm_grains": 57, "lattice_thermal_diffusivity_mm2_per_s": 1.4, "isochoric_heat_capacity_MJ_per_m3_K": 2.31, "heat_carriers": {"median_free_path_nm": 14, "median_speed_km_per_s": 2.1, "median_lifetime_ps": 6.4, "percent_of_heat_capacity_that_carries_half_the_heat": 2.2}, "heat_carriers_along_the_best_direction": {"median_speed_km_per_s": 2.0, "median_lifetime_ps": 6.1, "percent_of_heat_capacity_that_carries_half_the_heat": 1.5}, "heat_carriers_along_the_worst_direction": {"median_speed_km_per_s": 1.4, "median_lifetime_ps": 18, "percent_of_heat_capacity_that_carries_half_the_heat": 0.13}, "frequency_below_which_heat_is_carried_cm-1": {"50%": 58, "90%": 317}, "percent_of_heat_by_frequency_cm-1": {"0 to 50": 46, "50 to 100": 30, "100 to 150": 7, "150 to 200": 1, "200 to 250": 1, "250 to 300": 3, "300 to 350": 6, "350 to 400": 3, "over 400": 4}, "percent_of_heat_by_branch": {"1": 18, "2": 27, "3": 19, "4": 4, "5": 3, "6": 2, "7 to 24": 27}, "modes_that_carry_the_most_heat": [{"branch": 2, "at": "q = (1/15, 0, 0)", "equivalent_wavevectors": 4, "frequency_cm-1": 18, "speed_km_per_s": 3.0, "lifetime_ps": 57, "percent_of_heat": 3.3}, {"branch": 3, "at": "q = (1/15, 0, 0)", "equivalent_wavevectors": 4, "frequency_cm-1": 26, "speed_km_per_s": 4.4, "lifetime_ps": 21, "percent_of_heat": 2.5}, {"branch": 1, "at": "q = (1/15, 0, 1/5)", "equivalent_wavevectors": 8, "frequency_cm-1": 20, "speed_km_per_s": 2.0, "lifetime_ps": 42, "percent_of_heat": 2.2}, {"branch": 3, "at": "q = (1/15, 1/15, 1/5)", "equivalent_wavevectors": 8, "frequency_cm-1": 42, "speed_km_per_s": 4.1, "lifetime_ps": 12, "percent_of_heat": 2.1}, {"branch": 2, "at": "q = (2/15, 1/15, 1/5)", "equivalent_wavevectors": 16, "frequency_cm-1": 33, "speed_km_per_s": 2.5, "lifetime_ps": 18, "percent_of_heat": 2.1}, {"branch": 3, "at": "q = (1/15, 0, 1/5)", "equivalent_wavevectors": 8, "frequency_cm-1": 30, "speed_km_per_s": 3.4, "lifetime_ps": 13, "percent_of_heat": 1.9}, {"branch": 3, "at": "q = (1/15, 1/15, 0)", "equivalent_wavevectors": 4, "frequency_cm-1": 40, "speed_km_per_s": 4.5, "lifetime_ps": 16, "percent_of_heat": 1.8}, {"branch": 2, "at": "q = (2/15, 1/15, 0)", "equivalent_wavevectors": 8, "frequency_cm-1": 31, "speed_km_per_s": 2.8, "lifetime_ps": 21, "percent_of_heat": 1.5}], "heat_capacity_weighted_anharmonic_linewidth_percent_of_frequency": 6.6, "cubic_forces_at_classical_thermal_displacements_percent_of_harmonic": 21, "four_phonon_percent_of_heat_carrying_phonons_scattering": 16, "tunnelling_percent_of_conductivity": 10}, "structure": {"cell": {"a": 3.858, "c": 9.241}, "sites": [["Er", "1a", 0, 0, 0], ["Bi", "2h", 0.5, 0.5, 0.2666], ["O", "4i", 0, 0.5, 0.1464], ["Br", "1b", 0, 0, 0.5]], "relaxed_in": "r²SCAN", "starting_structure": "a measured one from the Crystallography Open Database"}, "ground_state": {"method": "r²SCAN", "program": "our DFT code", "energy_above_hull_meV_per_atom": 0, "magnetic_order_without_4f_moments": "none"}, "notes_on_the_results": {"notes": ["The conductivity would be 25% higher without four-phonon scattering, and unchanged in the relaxation-time approximation.", "Our own correction for the longest sound waves, which phono3py's mesh samples poorly, gives 7% of the conductivity.", "Tunnelling isn't calculated again for the mean values without four-phonon scattering, with one isotope of each element and in grains, but is held at 0.32 W/(m K).", "By the fitted force constants, the lowest optical mode at Γ is 59 cm⁻¹, moving the atoms mostly perpendicular to c, with 96% of its kinetic energy on Bi; and the lowest mode of the waves that double the cell, at Z, is 23 cm⁻¹, moving the atoms mostly perpendicular to c, with 66% of its kinetic energy on Bi and 25% on Er. Under 40 cm⁻¹ the fit can be off by tens of cm⁻¹, and can hide a weak instability.", "At 600 K its phonons are strongly damped. Heat then also shifts their frequencies, which is left out, and can change the value by a third or more.", "A separate calculation of its harmonic spectrum, by frozen waves, found no imaginary mode at its own wavevectors.", "The remaining notes are on the crystal's structure and ground state.", "The ground state's band edges weren't searched for again with spin–orbit coupling, so its gap with that may be too wide."]}, "run_times": {"this_property": ["Drawing of randomly displaced supercells: 1 s on 4 vCPUs (AMD EPYC).", "Our DFT code, r²SCAN single point, 80 runs: from 13 s (24 atoms, 12 k-points) to 46 s (40 atoms, 10 k-points) on 4 vCPUs, summing to 37 min.", "Our DFT code, r²SCAN single point, 14 runs: from 12 s (40 atoms, 12 k-points) to 33 s (40 atoms, 3×3×3 k-mesh) on 16 vCPUs (AMD EPYC), summing to 3.9 min.", "Our DFT code, r²SCAN DFPT permittivity and Born charges with their ground state (8 atoms, 100 k-points, 400-point k-mesh for the field's response in a reduced basis, 1,176-point k-mesh for the sum of the electric susceptibility): 2.2 min on 4 vCPUs (AMD EPYC).", "phono3py and FourPhonon, phonon Boltzmann transport with three-phonon scattering and randomly sampled four-phonon processes, after a fit of force constants to given forces (8 atoms, 1,125 three-phonon q-points): 2.0 min on 16 vCPUs (Intel Xeon).", "Together these used 4.2 vCPU-hours."]}}